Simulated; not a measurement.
{"formula": "Ag2ZnSiSe4", "space_group": "I-4", "property": "core-level binding energy in X-ray photoemission", "of": {"line": "Zn 2p3/2"}, "method": {"name": "HSE06 without the valence electrons' spin–orbit coupling, with a core electron taken out of one atom in a supercell of 64 atoms, and the valence electrons relaxed (ΔSCF)", "program": "dft", "known_error": "In our tests without moments, this calculation in HSE06 put 15 measured lines of elements past Ti too low by 0.4 to 2.8 eV, so only differences between one element's crystals should be set against measurements."}, "notes": ["The hole leaves the supercell charged. The DFT code adds 0.25 eV for its periodic images, with the electrons' permittivity of 6.8 to 7.2 that it gives in r²SCAN.", "Counted from the valence band's top, an energy tells as much of that top as of the atom's charge, and a spectrum that is counted from the Fermi level would lie higher.", "The energies are the calculation's own, with no measured line to set their scale. In the supercell, the DFT code's search for a lower state of the electrons was off. Satellites, vibrations and surfaces are left out.", "The remaining notes are on the crystal's structure and ground state.", "r²SCAN puts Cu's and Ag's filled d levels too high, so such a compound's gap is typically 0.6 to 1.1 eV too narrow, and can close."], "structure": {"cell": {"a": 5.981, "c": 10.79}, "sites": [["Ag", "2a", 0, 0, 0], ["Ag", "2c", 0, 0.5, 0.25], ["Zn", "2b", 0, 0, 0.5], ["Si", "2d", 0, 0.5, 0.75], ["Se", "8g", 0.2096, 0.2645, 0.6295]], "relaxed_in": "r²SCAN", "starting_structure": "a calculated one, made by putting other elements into a structure from the Materials Project or the Crystallography Open Database and relaxing it with the learned potential PET-OMat"}, "values": {"binding_energy_from_the_valence_band_top_eV": 1018.44, "counted_from": "the valence band's top"}, "ground_state": {"method": "r²SCAN", "program": "dft", "energy_above_hull_meV_per_atom": 6, "magnetic_order": "none"}, "notes_on_the_results": {"notes": ["The same calculation in plain r²SCAN gives 1024.10 eV. Part of that difference is the core's own, and alike in all of the element's crystals."]}, "run_times": {"this_property": ["HSE06 single point (8 atoms, 72 k-points): 19 s on 16 vCPUs (AMD EPYC).", "r²SCAN DFPT permittivity and Born charges with their ground state (8 atoms, 5×5×5 k-mesh, further k-points of its own for the field's response): 24 s on 16 vCPUs (AMD EPYC).", "pydefect, image-charge correction: 2 s on 4 vCPUs (Intel Xeon).", "HSE06 ΔSCF core-level binding energy from a ground state and a spin-polarised core-hole run (64 atoms, 9 k-points): 41 min on 32 vCPUs (Intel Xeon).", "r²SCAN single point (8 atoms, 72 k-points): 5 s on 4 vCPUs (AMD EPYC).", "r²SCAN ΔSCF core-level binding energy from a ground state and a spin-polarised core-hole run (64 atoms, 9 k-points): 1.9 min on 16 vCPUs (AMD EPYC).", "Together these used 23 vCPU-hours."]}}